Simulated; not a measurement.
{"formula": "LiLa(CN2)2", "space_group": "P2_1/m", "property": "electric field gradients and quadrupole couplings", "method": {"name": "r²SCAN", "program": "dft", "known_error": "In our tests on 74 crystals, 83 quadrupole couplings of various elements lay typically 10% from the measured ones, and within 25% four times in five, though small ones can be far off."}, "notes": ["The gradients are for atoms at rest. Vzz is the tensor's principal value of largest size. A coupling is the size of eQVzz/h, for the isotope's tabulated quadrupole moment Q (Stone, IAEA, INDC(NDS)-0833, 2021). A site's number counts its element's sites in the structure's order.", "The remaining notes are on the crystal's structure and ground state.", "The gap in r²SCAN is typically 20 to 30% too narrow, by our tests."], "caution": "Some of these results are doubtful; see the notes after them.", "structure": {"cell": {"a": 5.428, "b": 3.783, "c": 10.151, "beta": 101.09}, "sites": [["Li", "2e", 0.0952, 0.25, 0.3549], ["La", "2e", 0.5189, 0.25, 0.8062], ["C", "2e", 0.7201, 0.25, 0.4727], ["C", "2e", 0.9253, 0.25, 0.11], ["N", "2e", 0.1494, 0.25, 0.1597], ["N", "2e", 0.6982, 0.25, 0.066], ["N", "2e", 0.7061, 0.25, 0.3493], ["N", "2e", 0.7461, 0.25, 0.5945]], "relaxed_in": "r²SCAN", "starting_structure": "a calculated one from the Materials Project"}, "values": {"sites": {"Li": {"Vzz_1e21_V_per_m2": 0.138, "asymmetry": 0.57, "isotope": "7Li", "quadrupole_coupling_size_MHz": 0.133, "highest_NQR_line_MHz": 0.07}, "La": {"Vzz_1e21_V_per_m2": 12.3, "asymmetry": 0.28, "isotope": "139La", "quadrupole_coupling_size_MHz": 61.3, "highest_NQR_line_MHz": 13.0}, "C1": {"Vzz_1e21_V_per_m2": -4.16, "asymmetry": 0.07}, "C2": {"Vzz_1e21_V_per_m2": -4.07, "asymmetry": 0.03}, "N1": {"Vzz_1e21_V_per_m2": 1.39, "asymmetry": 0.14, "Vzz_axis": "towards a neighbouring C", "isotope": "14N", "quadrupole_coupling_size_MHz": 0.686, "highest_NQR_line_MHz": 0.539}, "N2": {"Vzz_1e21_V_per_m2": 1.39, "asymmetry": 0.81, "Vzz_axis": "towards a neighbouring C", "isotope": "14N", "quadrupole_coupling_size_MHz": 0.687, "highest_NQR_line_MHz": 0.655}, "N3": {"Vzz_1e21_V_per_m2": 1.91, "asymmetry": 0.04, "Vzz_axis": "towards a neighbouring C", "isotope": "14N", "quadrupole_coupling_size_MHz": 0.946, "highest_NQR_line_MHz": 0.718}, "N4": {"Vzz_1e21_V_per_m2": 0.65, "asymmetry": 0.02, "Vzz_axis": "along c (towards a neighbouring C)", "isotope": "14N", "quadrupole_coupling_size_MHz": 0.324, "highest_NQR_line_MHz": 0.244}}}, "ground_state": {"method": "r²SCAN", "program": "dft", "energy_above_hull_meV_per_atom": 0, "magnetic_order": "none"}, "notes_on_the_results": {"notes": ["By Löwdin's projections, N1's p orbital along the axis of Vzz holds 1.33 electrons, and the two across it 1.41 each on average; N2's p orbital along the axis of Vzz holds 1.32 electrons, and the two across it 1.38 each on average; N3's p orbital along the axis of Vzz holds 1.32 electrons, and the two across it 1.44 each on average. These counts move charge from anions to cations, so they compare only between sites with like neighbours, and to about 0.03 electron. In our tests an imbalance of under 0.2 electron followed the gradient poorly.", "Where the asymmetry is near 1, Vzz's sign and axis say little."]}, "run_times": {"this_property": ["r²SCAN single point with electric field gradients (16 atoms, 180 k-points): 7 s on 16 vCPUs (AMD EPYC).", "r²SCAN single point (16 atoms, 180 k-points): 7 s on 16 vCPUs (AMD EPYC).", "Together these used 3.7 vCPU-minutes."]}}